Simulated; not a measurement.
{"formula": "YScSn2", "space_group": "Pmc2_1", "property": "plasma frequency and Fermi velocity", "method": {"name": "r²SCAN", "program": "The DFT code and BoltzTraP2 26.3.1", "known_error": "In our tests on 28 metals, its plasma frequencies missed the measured ones by 13% in the median and were mostly too high, most of all in the magnets Fe and FeSn, at 1.7 and 2.6 times the measured."}, "notes": ["BoltzTraP2 interpolated the bands from 184 irreducible k-points. The sums over the Fermi surface are at 300 K, without spin–orbit coupling. The plasma frequency is Drude's, unscreened. All electrons are taken to have one mean free path λ, which isn't calculated. Correlations that make electrons heavier are left out."], "values": {"plasma_frequency_eV": 3.31, "rms_fermi_velocity_1e5_m_per_s": 4.77, "resistivity_times_mean_free_path_1e-16_ohm_m2": 21.7, "lowest_plasma_frequency_eV": 1.82, "highest_plasma_frequency_eV": 4.93, "resistivity_times_mean_free_path_along_best_axis_1e-16_ohm_m2": 9.73, "resistivity_times_mean_free_path_along_worst_axis_1e-16_ohm_m2": 68.5}, "structure": {"cell": {"a": 4.189, "b": 5.981, "c": 8.218}, "sites": [["Y", "2a", 0, 0.1239, 0], ["Sc", "2b", 0.5, 0.3783, 0.365], ["Sn", "2a", 0, 0.4091, 0.6362], ["Sn", "2b", 0.5, 0.0878, 0.7292]], "relaxed_in": "r²SCAN", "starting_structure": "a calculated one from the Alexandria database"}, "ground_state": {"method": "r²SCAN", "program": "dft", "energy_above_hull_meV_per_atom": 85, "magnetic_order": "none"}, "notes_on_the_results": {"notes": ["The plasma frequency is 4.93 eV along a, 2.29 along b and 1.82 along c, with a root mean square of 3.31. On their own k-mesh, these sums have 0.47 states per eV and atom at the Fermi level.", "The resistivity times λ is 9.73 × 10⁻¹⁶ Ω m² along a, 47.7 along b and 68.5 along c, with a harmonic mean of 21.7."]}, "run_times": {"this_property": ["r²SCAN single point with band energies (8 atoms, 210 k-points, bands at 80 k-points): 36 s on 4 vCPUs (Intel Xeon).", "r²SCAN single point with band energies, 2 runs (8 atoms, 210 k-points): 14 s (bands at 184 k-points) and 29 s (bands at 320 k-points) on 16 vCPUs (Intel Xeon).", "BoltzTraP2, band interpolation and Boltzmann transport, 2 runs (8 atoms, 6 bands): 3 s (80 irreducible k-points) and 4 s (184 irreducible k-points) on 4 vCPUs (AMD EPYC).", "Together these used 14 vCPU-minutes."]}}